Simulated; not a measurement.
{"formula": "Rb3ErSc2S6", "space_group": "C2/m", "property": "Bader charges", "method": {"name": "r²SCAN+rVV10, with Bader's analysis of the density", "program": "our DFT code", "known_error": "In our tests on ten compounds of lanthanides with 4f in the core, our DFT code's charge on the lanthanide was 0.03 to 0.08 e higher than VASP's, and no other element's differed by more."}, "notes": ["A Bader charge is not an oxidation state: in a salt it's usually smaller, and in an alloy it also counts how the atoms share the space.", "Our own script averages the atoms' charges, and gives any maximum of the density on a bond between two like atoms of a non-metal or metalloid to those atoms.", "The remaining notes are on the crystal's structure and ground state.", "Er is calculated as trivalent, with its 4f electrons held in the core, so their moment and levels are left out. Its PAW file is pslibrary's, regenerated with an added f projector that was set by agreement with VASP.", "The gap in r²SCAN+rVV10 is usually too narrow, but the 4f levels that are left out, above all Pr's and Tb's, can really lie inside a wide gap, and make the real one narrower still."], "structure": {"cell": {"a": 6.733, "b": 11.661, "c": 7.897, "beta": 106.53}, "sites": [["Rb", "2a", 0, 0, 0], ["Rb", "4g", 0, 0.3355, 0], ["Er", "2d", 0, 0.5, 0.5], ["Sc", "4h", 0, 0.1668, 0.5], ["S", "4i", 0.2189, 0, 0.6864], ["S", "8j", 0.234, 0.3284, 0.6873]], "relaxed_in": "r²SCAN+rVV10", "starting_structure": "a calculated one from the Alexandria database"}, "values": {"mean_charges_e": {"Rb": 0.79, "Er": 1.97, "Sc": 1.9, "S": -1.36}, "mean_basin_volumes_Å3": {"Rb": 26.1, "Er": 14.8, "Sc": 10.4, "S": 30.6}}, "ground_state": {"method": "r²SCAN+rVV10", "program": "our DFT code", "energy_above_hull_meV_per_atom": 5, "magnetic_order_without_4f_moments": "none"}, "run_times": {"this_property": ["Our DFT code, r²SCAN+rVV10 single point with Bader charges (12 atoms, 180 k-points): 14 s on 16 vCPUs (Intel Xeon)."]}}